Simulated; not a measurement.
{"what": "The passage of one Ru atom through graphene with a divacancy rebuilt as three pentagons and three heptagons.", "series": ["Metals through graphene with a divacancy rebuilt as three pentagons and three heptagons (the metal changes)", "Ru through openings in graphene (the opening changes)"], "method": "Plane-wave PAW DFT in our DFT code, with a smooth cutoff about 450 eV, Gaussian smearing of 0.05 eV, a dipole correction and a search for lower electronic states at each minimum and top. Structures, and every value that names no other method, are from r²SCAN+rVV10 on a shifted 2×2 k-mesh, at its own lattice constant. The values of HSE06+rVV10, rev-vdW-DF2, RPBE are single points at those structures, and not their own minima or saddles. HSE06's rVV10 has our DFT code's own fitted damping. RPBE has no dispersion. Each value under energies includes the change that r²SCAN+rVV10 gave on a shifted 4×4 k-mesh. The periodic cell is neutral, with one guest, and the sheet free-standing, with no substrate, metal film or field. Energies are static, with no zero-point or thermal terms, and with collinear spin and no spin–orbit coupling.", "search": "The learned potential PET-MAD-S 1.6 proposed the structures: it dropped the atom on up to ten spots of each face (or of one, where they're alike) and put it at 16 random places in the sheet, all within 2.3 Å of the defect's middle, and relaxed 7 ways through, of which 1 had its minima relaxed in DFT. The minima and tops given here were then relaxed in r²SCAN+rVV10, with every atom free and the cell fixed, the tops by a climbing elastic band. The atom was also dropped into the widest channel in r²SCAN+rVV10 itself. The path is the lowest over all those hops, which may be joined through copies by symmetry. Hops that looked far lower than the highest weren't climbed. No path was tried on which the atom stays behind in place of one of the sheet's, so a lower route may exist.", "lab_check": "The barriers are unchecked, as we found no measured one for a metal's passage through a known opening. Against related measurements, mostly on supported sheets or bulk crystals, r²SCAN+rVV10 missed two of our marks. Taking a top under the free atom's energy plus 0.3 eV as passable, it gave 4 of 5 reported outcomes (3 of them inferred with DFT's help), but not the only one that was blocked, Au at bilayer silica. For K on graphene it gave a binding 46% (0.46 eV) stronger, and a height just over 7% lower, than those on graphite, against marks of 25% and 7%. It met our marks on 6 bond lengths in graphene's holes (1.2% off on average; 4 are EXAFS fits of N-doped carbon powders) and on adatoms' sites and magnetism (5 of 6 right, but not Co's site).", "known_errors": "The search can miss a lower path or minimum. A second one, with other random starts and twice the effort, moved 5 of 58 random cases' barriers by over 0.1 eV: one down by 0.4 eV (53%), and four up by 8 to 14%. Another learned potential led DFT to a barrier over 0.1 eV lower in 2 of 27 (by 4 to 5%), and to such a deeper minimum in 1 of 28 (by 7% of its binding). Cells about twice as large moved 10 barriers by 0.05 eV on average (1.5% of their mean, but 45% of the smallest), and their binding energies by up to 7%, though the cases that depend most on the k-mesh weren't among them. In 4 cases VASP, on the same structures, differed by up to 0.02 eV in the barrier (at most 8%) and up to 0.13 eV in the binding energy (29% of that one).", "definitions": "A minimum counts if the guest has pulled none of the sheet's atoms from its place and lies within 3.1 Å of the defect's axis, or else only where no other was found. A landing is the lowest such one that an atom dropped from that side relaxed into, which can lie within the sheet, or at which the proposed paths stopped at over 0.5 Å from the middle on that side, if the way from there has the same top. A barrier is the path's top over that landing, so it leaves out the energy to get away again afterwards. The binding energy is the free atom's and the empty sheet's, less that of the deepest minimum that counts, which needn't lie on the path. A height is over the sheet's middle plane, as that lies about the atom. The solid metal is hcp Ru.", "empty_sheet": {"cell": "C70", "unstrained_lattice_constant_A": 2.455, "faces_are_alike": true, "widest_straight_channel_radius_to_the_nuclei_A": 1.59, "buckling_A": 0.01, "cell_moment_muB": {"r²SCAN+rVV10": 0.0, "HSE06+rVV10": 0.0, "rev-vdW-DF2": 0.0, "RPBE": 0.0}, "about_the_moments": "On the finer k-mesh r²SCAN+rVV10 gives the cell 0.71 μB, so these moments, and the splitting of any levels, come partly from the coarser one.", "work_function_of_the_upper_face_eV": 4.74, "about": "This is the lowest form that was found from starts near the plain cut. One whose atoms have hopped to other sites could be lower."}, "free_atom_moment_muB": {"r²SCAN+rVV10": 4.0, "HSE06+rVV10": 4.0, "rev-vdW-DF2": 4.0, "RPBE": 4.0}, "energies": {"barrier_from_above_eV": {"r²SCAN+rVV10": 3.05, "HSE06+rVV10": 3.52, "rev-vdW-DF2": 2.97, "RPBE": 3.31}, "binding_energy_eV": {"r²SCAN+rVV10": 2.93, "HSE06+rVV10": 2.94, "rev-vdW-DF2": 3.37, "RPBE": 2.46}, "top_over_the_free_atom_eV": {"r²SCAN+rVV10": 0.11, "HSE06+rVV10": 0.58, "rev-vdW-DF2": -0.4, "RPBE": 0.85}, "deepest_minimum_over_the_solid_metal_eV": {"r²SCAN+rVV10": 3.74}, "top_over_the_solid_metal_eV": {"r²SCAN+rVV10": 6.79}, "deepest_minimum_over_an_adatom_on_the_perfect_sheet_eV": {"r²SCAN+rVV10": -1.49, "HSE06+rVV10": -1.58, "rev-vdW-DF2": -1.55, "RPBE": -1.55}, "top_over_an_adatom_on_the_perfect_sheet_eV": {"r²SCAN+rVV10": 1.55, "HSE06+rVV10": 1.94, "rev-vdW-DF2": 1.42, "RPBE": 1.77}}, "agreement": {"barrier_from_above": "The 4 functionals span 0.55 eV (18% of r²SCAN+rVV10's value), and agree on the sign.", "binding_energy": "The 4 functionals span 0.91 eV (31% of r²SCAN+rVV10's value), and agree on the sign.", "top_over_the_free_atom": "The 4 functionals span 1.25 eV (1136% of r²SCAN+rVV10's value), and differ in sign."}, "rates": {"about": "log₁₀ of the passages a second of an atom at the upper landing, by Arrhenius's law with an assumed, and not calculated, attempt frequency of 10¹³ per second. It leaves out getting away on the far side, and the atom's leaving by easier ways.", "at_100_C": {"r²SCAN+rVV10": -28.2, "HSE06+rVV10": -34.5, "rev-vdW-DF2": -27.1, "RPBE": -31.7, "spread_in_decades": 7.4}, "at_400_C": {"r²SCAN+rVV10": -9.8, "HSE06+rVV10": -13.4, "rev-vdW-DF2": -9.2, "RPBE": -11.8, "spread_in_decades": 4.1}}, "landing_from_above": {"height_A": 1.71, "nearest_neighbours_A": {"C": [1.92, 2.16, 2.16, 2.16]}, "guest_hirshfeld_moment_muB": 0.0, "guest_bader_charge_e": 0.5, "largest_move_of_a_sheet_atom_A": 0.31, "cell_moment_muB": {"r²SCAN+rVV10": 0.0, "HSE06+rVV10": 0.0, "rev-vdW-DF2": 0.0, "RPBE": 0.0}, "work_function_of_the_upper_face_eV": 3.93}, "top_of_the_path": {"height_A": -0.13, "nearest_neighbours_A": {"C": [1.85, 1.85, 1.99, 1.99, 2.19, 2.19, 2.4]}, "guest_hirshfeld_moment_muB": 0.0, "guest_bader_charge_e": 0.82, "sheet_bonds_opened": ["C–C from 1.52 to 2.54 Å", "C–C from 1.52 to 2.54 Å"], "largest_move_of_a_sheet_atom_A": 0.97, "cell_moment_muB": {"r²SCAN+rVV10": 0.0, "HSE06+rVV10": 0.0, "rev-vdW-DF2": 0.0, "RPBE": 0.0}, "work_function_of_the_upper_face_eV": 4.57, "energy_of_bending_the_sheet_alone_eV": 8.08}, "path": {"about": "From above to below, in r²SCAN+rVV10, without the finer mesh. Energies count from the landing from above, and the images' include the smearing's entropy.", "steps": [{"minimum_eV": 0.0, "height_A": 1.71, "nearest_neighbours_A": {"C": [1.92, 2.16, 2.16, 2.16]}}, {"hop": "climbed", "top_eV": 1.98, "images_height_A": [1.71, 1.72, 1.43, 1.25, 1.13], "images_eV": [0.0, 0.69, 1.37, 2.02, 1.53], "images_cell_moment_muB": [0, 0, 0, 0, 0]}, {"minimum_eV": 1.53, "height_A": 1.13, "nearest_neighbours_A": {"C": [2.0, 2.0, 2.0, 2.0, 2.38]}}, {"hop": "climbed", "top_eV": 3.03, "images_height_A": [1.13, 1.06, 0.95, 0.76, -0.13, -1.08, -1.13], "images_eV": [1.53, 1.69, 1.84, 2.06, 3.03, 1.57, 1.54], "images_cell_moment_muB": [0, 0, 0, 0, 0, 0, 0]}, {"minimum_eV": 1.53, "height_A": -1.13, "nearest_neighbours_A": {"C": [2.0, 2.0, 2.0, 2.0, 2.38]}}, {"hop": "a copy of another by symmetry", "top_eV": 1.98, "images_height_A": [-1.13, -1.25, -1.43, -1.72, -1.71], "images_eV": [1.53, 2.02, 1.37, 0.69, 0.0], "images_cell_moment_muB": [0, 0, 0, 0, 0]}, {"minimum_eV": 0.0, "height_A": -1.71, "nearest_neighbours_A": {"C": [1.92, 2.16, 2.16, 2.16]}}], "crosses_this_far_from_the_axis_A": 1.8}, "structures": {"about": "Cartesian positions in Å, from r²SCAN+rVV10, of the guest and of 24 of the sheet's atoms about its way.", "cell": [[14.728, 0.0, 0.0], [-7.364, 12.755, 0.0], [0.0, 0.0, 14.0]], "empty": ["C -0.17 2.70 0.00", "C 2.36 -2.65 0.00", "C 3.62 -3.43 0.00", "C 2.42 -1.20 0.00", "C 2.42 1.20 0.00", "C 3.75 0.69 0.00", "C 1.12 3.37 0.00", "C 2.36 2.65 0.00", "C 3.75 -0.70 0.00", "C 4.96 -1.40 0.00", "C -3.47 0.72 0.00", "C -1.26 -5.00 0.00", "C -2.48 -2.90 0.00", "C -1.27 -3.59 0.00", "C -3.48 -0.72 0.00", "C -2.25 -1.50 0.00", "C -2.25 1.50 0.00", "C 1.16 -4.84 0.00", "C -0.17 -2.70 0.00", "C 1.12 -3.37 0.00", "C 0.00 0.00 0.00", "C 1.49 0.00 0.00", "C -0.74 1.29 0.00", "C -0.74 -1.29 0.00"], "landing_from_above": ["Ru 0.00 0.00 1.61", "C -0.16 2.73 0.00", "C 2.37 -2.66 0.00", "C 3.62 -3.43 0.01", "C 2.44 -1.22 0.00", "C 2.44 1.23 0.00", "C 3.75 0.70 0.01", "C 1.12 3.38 -0.01", "C 2.37 2.66 -0.01", "C 3.75 -0.70 0.01", "C 4.96 -1.41 0.02", "C -3.49 0.72 0.01", "C -1.26 -5.00 0.00", "C -2.48 -2.90 -0.01", "C -1.27 -3.60 -0.01", "C -3.49 -0.72 -0.01", "C -2.28 -1.50 -0.01", "C -2.28 1.50 0.01", "C 1.16 -4.85 0.01", "C -0.16 -2.73 -0.01", "C 1.12 -3.38 0.00", "C 0.00 0.00 -0.31", "C 1.48 0.00 0.04", "C -0.74 1.28 0.04", "C -0.74 -1.28 0.03"], "top_of_the_path": ["Ru 0.90 -1.56 -0.56", "C -0.24 2.87 0.52", "C 2.59 -2.93 -0.77", "C 3.76 -3.60 -0.42", "C 2.72 -1.51 -0.86", "C 2.33 1.25 -0.14", "C 3.66 0.64 -0.26", "C 1.09 3.43 0.32", "C 2.31 2.69 0.09", "C 3.81 -0.76 -0.54", "C 5.04 -1.45 -0.37", "C -3.51 0.77 0.32", "C -1.26 -5.09 -0.38", "C -2.38 -2.85 -0.27", "C -1.25 -3.68 -0.55", "C -3.49 -0.66 0.09", "C -2.24 -1.39 -0.14", "C -2.36 1.64 0.52", "C 1.24 -5.06 -0.43", "C -0.05 -3.12 -0.87", "C 1.24 -3.70 -0.78", "C -0.27 0.46 0.01", "C 1.16 0.39 -0.23", "C -0.90 1.57 0.44", "C -0.91 -0.81 -0.23"]}, "run_times": ["relaxation with r²SCAN+rVV10 in our DFT code (2 atoms): 4 s on 8 vCPUs (AMD EPYC).", "starting structures, relaxed by the learned potential PET-MAD-S 1.6 (70 atoms): 69 s on 4 vCPUs (AMD EPYC).", "r²SCAN+rVV10 relaxations in our DFT code, with searches for lower electronic states, 11 runs (70 to 71 atoms): 52 to 430 s each on 16 vCPUs (AMD EPYC).", "a search for resting places and paths, by the learned potential PET-MAD-S 1.6 (71 atoms): 541 s on 8 vCPUs (AMD EPYC).", "r²SCAN+rVV10 climbing elastic band in our DFT code, with a search for lower electronic states at its top, 2 runs (71 atoms): 404 to 414 s each on 16 vCPUs (AMD EPYC).", "single points in our DFT code, with searches for lower electronic states, by r²SCAN+rVV10, rev-vdW-DF2, RPBE, 4 runs (1 to 71 atoms): 30 to 370 s each on 16 vCPUs (AMD EPYC).", "HSE06+rVV10 single point in our DFT code, started from r²SCAN+rVV10's, with searches for lower electronic states, 4 runs (1 to 71 atoms): 26 to 29 s each on one H200.", "single points in our DFT code, with searches for lower electronic states, by r²SCAN+rVV10 (70 atoms): 203 s on 16 vCPUs (AMD EPYC).", "r²SCAN+rVV10 relaxation of the solid metal in our DFT code (2 atoms): 10 s on 8 vCPUs (AMD EPYC)."]}